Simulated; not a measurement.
{"material": "amorphous Al₆₅Ca₁₉P₁₆ oxide", "family": "silicate glasses and oxynitrides", "design": {"base": "Al", "second": "Ca", "second_percent": 19, "third": "P", "third_percent": 16, "fourth": null, "fourth_percent": 0, "nitrogen": 0}, "nominal_atomic_percent": {"Al": 25.34, "Ca": 7.41, "O": 61.01, "P": 6.24}, "method": "One cell of this glass, which learned potentials quenched from the melt and DFT then relaxed. One cell's values scatter about the glass's. Springs kept the hot anions from pairing. So fast a quench leaves more disorder than a real glass has, and the composition may really crystallise or unmix. VASP then calculated the cells in r²SCAN+rVV10 at one k-point, without spin. A cell counts as relaxed if no force is over 0.15 eV/Å. A learned potential proposes how the ions follow a strain or a field, and directions in which it slides are pinned. That can leave one cell's modulus a fifth too high. The moduli are Voigt's averages, an upper bound. Neighbours are counted within 1.32 times the cation's usual distance to its three nearest anions, and their means are over the cations. The mean bond length averages each kind of bond's median. The formation energy is from the elements' crystals and molecules, whose runs had their own cutoff and k-meshes, with no correction. The electrons' responses are plain r²SCAN's. The spectrum is of independent electrons on a finer mesh, with the empty bands raised by HSE06's shift. Tauc's line is fitted where α is 30,000 to 200,000 per cm, and no gap is given where it ends well below the cells' lowest transitions. The index is at 633 nm, from ε∞ in a finite field, with that spectrum's dispersion.", "check_against_measurements": {"summary": "Against measurements on dense films and bulk glasses of oxides and oxynitrides, this method's mean error, and its root-mean-square error in a change, were: density 1% low and 5% (45 cases); Young's modulus 18% low and 21% (29 cases); index 1% high and 3% (34 cases); dielectric constant κ 3% low and 37% (76 cases); Tauc gap 13% low and 23% (31 cases, and 1 with no value). Over amorphous materials of all sorts, they were 1% high and 2% for 50 bond lengths, and 1% high and 13% for 53 coordination numbers. No formation energy or thermal conductivity was compared.", "properties": {"density": {"bar": "met", "least_change_taken_as_resolved": "12%"}, "Young's modulus": {"bar": "missed, with an error in a change of 21% (23% among films), against a bar of 11% and 64% for predicting no change", "least_change_taken_as_resolved": "26%"}, "refractive index": {"bar": "missed, with an error in a change of 4.1% among films, against a bar of 3.5% and 19% for predicting no change", "least_change_taken_as_resolved": "7%"}, "dielectric constant κ": {"bar": "missed, with an error in a change of 37% (45% among films), against a bar of 15% and 90% for predicting no change", "least_change_taken_as_resolved": "57%"}, "Tauc gap": {"bar": "missed, with an error in a change of 23%, against a bar of 9% and 39% for predicting no change", "least_change_taken_as_resolved": "26%"}, "mean bond length": {"bar": "missed, with an error in a change of 2.7% among films, against a bar of 2% and 22% for predicting no change", "least_change_taken_as_resolved": "4%"}, "mean coordination number": {"bar": "missed, with an error in a change of 13% (15% among films), against a bar of 10% and 69% for predicting no change", "least_change_taken_as_resolved": "17%"}}}, "atoms_in_the_cell": {"Al": 26, "Ca": 8, "O": 62, "P": 6}, "density_g_per_cm3": 2.889, "youngs_modulus_gpa": 98.225, "mean_coordination": 4.725, "mean_bond_length_angstrom": 1.925, "formation_energy_ev_per_atom": -3.147, "static_dielectric_constant": 8.019, "refractive_index": 1.63, "tauc_gap_ev": 6.089, "bulk_modulus_gpa": 83.773, "shear_modulus_gpa": 37.646, "electronic_dielectric_constant": 2.617, "hse06_gap_between_levels_at_gamma_ev": 5.677, "failures": [], "structure_from_the_learned_potential": {"cubic_cell_side_angstrom": 10.825, "positions_angstrom": {"Al": [[7.394, 2.899, 4.295], [3.284, 2.812, 0.528], [2.983, 5.334, 5.295], [8.611, 7.679, 0.627], [4.967, 3.694, 2.485], [9.306, 0.299, 4.433], [10.584, 6.893, 6.016], [1.572, 5.96, 7.847], [6.215, 1.777, 7.737], [9.595, 5.635, 9.052], [5.261, 6.832, 3.456], [0.303, 6.548, 1.798], [0.19, 4.019, 4.983], [7.795, 8.405, 5.02], [6.284, 10.725, 9.646], [9.718, 2.462, 2.57], [8.734, 3.338, 6.851], [2.829, 8.132, 1.943], [5.682, 3.202, 10.162], [2.068, 2.707, 3.536], [5.355, 9.653, 6.606], [3.77, 3.975, 8.113], [6.795, 4.9, 8.386], [8.497, 10.037, 2.28], [5.78, 9.253, 1.391], [8.994, 0.518, 8.448]], "Ca": [[8.195, 8.287, 8.003], [2.823, 8.41, 5.342], [0.977, 2.331, 8.068], [5.655, 0.523, 4.019], [0.033, 0.106, 0.359], [3.335, 10.393, 9.257], [8.392, 5.688, 3.758], [5.368, 6.38, 0.373]], "O": [[0.194, 2.774, 3.702], [8.752, 6.946, 9.819], [4.1, 5.809, 8.065], [2.964, 7.574, 0.268], [3.97, 6.547, 4.574], [10.753, 0.18, 5.408], [5.723, 3.533, 8.015], [10.488, 4.488, 10.017], [9.533, 0.681, 2.637], [8.424, 3.501, 2.997], [3.323, 2.155, 7.409], [8.488, 4.562, 8.153], [5.372, 1.807, 6.099], [2.027, 7.308, 8.853], [9.793, 10.012, 7.449], [4.504, 8.102, 7.078], [2.021, 4.333, 8.065], [6.426, 6.47, 7.607], [7.757, 4.005, 5.585], [10.239, 2.672, 0.914], [5.392, 5.398, 2.447], [8.036, 1.776, 7.522], [9.4, 6.73, 1.927], [5.399, 10.785, 8.018], [0.529, 7.169, 0.087], [5.763, 2.826, 3.721], [10.401, 5.625, 4.79], [2.886, 0.969, 0.399], [8.924, 7.464, 5.95], [1.473, 10.624, 7.337], [2.17, 9.761, 1.753], [1.848, 6.397, 6.172], [6.795, 7.34, 4.074], [1.58, 7.274, 2.747], [0.557, 8.637, 6.065], [6.808, 10.343, 2.265], [4.226, 0.191, 2.386], [3.929, 3.421, 9.794], [1.833, 1.154, 2.62], [8.752, 9.494, 3.982], [3.169, 3.392, 2.279], [6.888, 7.912, 0.961], [9.3, 9.316, 0.928], [7.94, 1.293, 4.734], [10.434, 3.232, 6.458], [5.148, 2.867, 0.961], [1.599, 3.17, 10.756], [6.476, 4.781, 10.105], [10.632, 6.257, 7.752], [4.026, 4.01, 6.077], [10.331, 1.167, 9.294], [0.571, 4.802, 1.536], [1.913, 4.181, 4.59], [6.314, 1.662, 9.583], [5.209, 7.697, 9.382], [7.88, 10.235, 9.231], [7.005, 9.326, 6.27], [5.168, 10.011, 10.738], [4.571, 8.129, 2.316], [4.367, 9.98, 5.266], [1.468, 9.363, 10.063], [3.2, 1.919, 4.812]], "P": [[5.028, 7.028, 8.058], [0.31, 3.818, 0.397], [0.271, 10.071, 6.602], [3.957, 2.425, 6.017], [1.699, 7.867, 10.224], [2.85, 0.315, 1.846]]}}, "structure_relaxed_by_dft": {"cubic_cell_side_angstrom": 10.813, "positions_angstrom": {"Al": [[7.365, 2.906, 4.289], [3.3, 2.807, 0.547], [2.999, 5.31, 5.278], [8.602, 7.662, 0.629], [4.958, 3.712, 2.479], [9.265, 0.289, 4.438], [10.516, 6.906, 6.027], [1.574, 6.016, 7.834], [6.193, 1.732, 7.733], [9.585, 5.611, 9.036], [5.269, 6.811, 3.394], [0.337, 6.574, 1.774], [0.197, 4.025, 5.003], [7.754, 8.381, 5.019], [6.205, 10.649, 9.633], [9.688, 2.457, 2.578], [8.743, 3.294, 6.843], [2.86, 8.142, 1.901], [5.707, 3.169, 10.181], [2.044, 2.695, 3.542], [5.291, 9.603, 6.598], [3.81, 4.024, 8.16], [6.803, 4.832, 8.331], [8.468, 10.017, 2.283], [5.774, 9.231, 1.384], [8.975, 0.49, 8.464]], "Ca": [[8.087, 8.266, 8.045], [2.785, 8.357, 5.246], [0.923, 2.507, 8.228], [5.605, 0.528, 4.036], [0.023, 0.099, 0.39], [3.17, 10.639, 9.059], [8.407, 5.678, 3.736], [5.363, 6.407, 0.215]], "O": [[0.168, 2.787, 3.716], [8.762, 6.92, 9.818], [4.247, 5.84, 8.358], [3.03, 7.612, 0.21], [4.004, 6.485, 4.535], [10.699, 0.159, 5.428], [5.708, 3.486, 7.999], [10.496, 4.452, 9.983], [9.502, 0.678, 2.643], [8.375, 3.491, 2.964], [3.242, 2.114, 7.465], [8.506, 4.513, 8.144], [5.29, 1.775, 6.129], [2.038, 7.382, 8.796], [9.777, 9.969, 7.479], [4.497, 8.008, 7.053], [2.078, 4.421, 8.123], [6.438, 6.305, 7.371], [7.793, 3.985, 5.576], [10.248, 2.687, 0.935], [5.369, 5.413, 2.331], [8.025, 1.747, 7.521], [9.421, 6.727, 1.913], [5.342, 10.742, 8.001], [0.6, 7.205, 0.073], [5.717, 2.877, 3.766], [10.4, 5.633, 4.806], [2.865, 0.985, 0.399], [8.865, 7.454, 5.974], [1.469, 10.559, 7.326], [2.172, 9.758, 1.749], [1.91, 6.388, 6.168], [6.798, 7.308, 4.035], [1.626, 7.276, 2.726], [0.527, 8.606, 6.045], [6.778, 10.331, 2.272], [4.185, 0.252, 2.41], [3.951, 3.404, 9.81], [1.786, 1.158, 2.606], [8.717, 9.472, 3.985], [3.159, 3.38, 2.29], [6.881, 7.886, 0.965], [9.281, 9.302, 0.932], [7.899, 1.294, 4.726], [10.455, 3.231, 6.485], [5.16, 2.84, 0.988], [1.611, 3.17, 10.738], [6.504, 4.745, 10.062], [10.625, 6.249, 7.743], [3.965, 3.989, 6.16], [10.31, 1.159, 9.308], [0.593, 4.828, 1.508], [1.912, 4.175, 4.585], [6.261, 1.609, 9.577], [5.707, 7.766, 9.176], [7.831, 10.219, 9.228], [6.943, 9.305, 6.249], [5.098, 9.945, 10.737], [4.575, 8.15, 2.33], [4.296, 9.948, 5.266], [1.504, 9.414, 10.046], [3.128, 1.918, 4.86]], "P": [[5.184, 7.0, 7.99], [0.327, 3.821, 0.402], [0.248, 10.034, 6.607], [3.88, 2.395, 6.077], [1.749, 7.923, 10.178], [2.824, 0.333, 1.841]]}}, "run_times": ["melt and quench on the learned potential PET-MAD-S 1.6 (with VASP's single points, to correct its pressure), 6 runs (100 to 102 atoms): 4,630 to 6,630 s each on 4 vCPUs (AMD EPYC, Intel Xeon).", "r²SCAN+rVV10 relaxation in VASP, 6 runs (100 to 102 atoms): 200 to 934 s each on 16 vCPUs (AMD EPYC, Intel Xeon).", "r²SCAN response to a field in VASP, 4 runs (100 to 102 atoms): 664 to 2,480 s each on 16 vCPUs (AMD EPYC, Intel Xeon).", "r²SCAN+rVV10 force constants in VASP, 4 runs (100 to 102 atoms): 351 to 1,904 s each on 16 vCPUs (AMD EPYC, Intel Xeon).", "r²SCAN+rVV10 elastic constants in VASP, 6 runs (100 to 102 atoms): 884 to 1,880 s each on 16 vCPUs (AMD EPYC).", "HSE06 levels in VASP, 4 runs (100 to 102 atoms): 146 to 234 s each on 16 vCPUs (AMD EPYC, Intel Xeon).", "r²SCAN optical spectrum in VASP, 4 runs (100 to 102 atoms): 593 to 874 s each on 16 vCPUs (AMD EPYC)."]}